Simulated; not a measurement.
{"formula": "In3(PO4)2", "space_group": "I-43d", "property": "point defect", "of": {"defect": "Cl on O's site", "site": ["O", "48e", 0.0376, 0.3812, 0.1263]}, "method": {"name": "HSE06 supercell at one k-point, with the atoms held where r²SCAN left them after a search in PBEsol, and corrected for its size", "program": "VASP 6.6.1, with our DFT code for the band gap and the permittivities, and pydefect 0.10.1 for the correction", "known_error": "Twenty donors' levels were 0.13 eV from measured ones on average, but the eight deeper than 0.1 eV were 0.3 off and the worst 1.2."}, "notes": ["Charges from +1 to −1 were calculated, in a supercell of 52 atoms whose images lie 9.7 Å apart. There, at one mean-value k-point, away from Γ, VASP relaxed twelve defect structures with PBEsol, and then, with r²SCAN, the best at each charge that the defect held. A relaxation stops, often at its first step in the second functional, once it is predicted to gain under 4 meV more in the first or 8 meV in the second, and that gain is counted. One that runs out of steps may have up to 50 meV left. The size correction (after Kumagai and Oba) uses a static permittivity of 24. Of two sites it is on the one that is lowest at a charge of +1, by 0.52 eV in PBEsol. Its other charges were started only there, and on another site its levels may differ.", "The remaining notes are on the crystal's structure and ground state.", "The gap in r²SCAN is typically 20 to 30% too narrow, by our tests."], "caution": "Some of these results are doubtful; see the notes after them.", "values": {"host_band_gap_eV": 4.48, "stable_charges": [1, -1], "transition_levels": [{"charges": "+1/-1", "above_valence_band_eV": 3.01, "below_conduction_band_eV": 1.47}]}, "structure": {"cell": {"a": 11.165}, "sites": [["In", "24d", 0.2558, 0, 0.25], ["P", "16c", 0.0452, 0.0452, 0.0452], ["O", "16c", 0.214, 0.214, 0.214], ["O", "48e", 0.0376, 0.3812, 0.1263]], "relaxed_in": "r²SCAN", "starting_structure": "a measured one from the Crystallography Open Database"}, "ground_state": {"method": "r²SCAN", "program": "our DFT code", "energy_above_hull_meV_per_atom": 0, "magnetic_order": "none"}, "notes_on_the_results": {"notes": ["VASP then ran HSE06 on four of the defect's structures and on the perfect cell, with the atoms held. Those are the states that were stable in r²SCAN or might become so, and the hybrid hasn't tested any other charge. The valence-band top is the perfect cell's highest level, moved by r²SCAN's step from its k-point to the true top, and the gap of 4.5 eV is HSE06's by our DFT code.", "As the Fermi level rises through the gap, the defect's charge goes from +1 to −1. (+1/−1) lies 3.01 eV above the valence-band top and 1.47 eV below the conduction-band bottom. It takes more than one electron at once (negative U), and there the charge 0 lies 0.85 eV higher.", "Counting from the valence-band top, the study from r²SCAN's energies, in the same gap, has (+1/−1) at 2.89 eV.", "At a charge of +1, it has 1 P at 2.05 Å, where O had 1 P at 1.53 Å, and lies 0.7 Å off the site, and one In atom has moved 0.7 Å away from the defect's site. At a charge of −1, it has 2 In at 2.64 to 2.97 Å, 8 O at 2.82 to 3.17 Å and 2 P at 3.07 to 3.11 Å, where O had 1 P at 1.53 Å, 2 In at 2.10 to 3.03 Å and 2 O at 2.50 to 2.88 Å, and lies 2.0 Å off the site, and one O atom has moved 0.8 Å away from the defect's site.", "At a charge of −1 it has moved so far that it is really an interstitial beside a vacancy. Only the nearest neighbours are listed, so longer bonds may be left out.", "HSE06 often makes so wide a gap too narrow, by a few tenths of an eV or, in the widest, by over 2 eV, so levels may lie further from one edge or both than is given, and one just inside the true gap may be missed."]}, "run_times": {"this_property": ["Our DFT code, r²SCAN single point (52 atoms, 3×3×3 k-mesh): 27 s on 4 vCPUs (AMD EPYC).", "Our DFT code, HSE06 single point with band energies (52 atoms, 2×2×2 k-mesh, bands at 1 k-point): 2.1 min on 16 vCPUs (AMD EPYC).", "Our DFT code, r²SCAN single point with band energies (52 atoms, 3×3×3 k-mesh, bands at 4 k-points): 16 s on 16 vCPUs (AMD EPYC).", "Our DFT code, r²SCAN DFPT Γ-point phonons, permittivity and Born charges with their ground state (52 atoms, 3×3×3 k-mesh, further k-points of its own for the field's response): 2.8 min on 16 vCPUs (AMD EPYC).", "pydefect, finite-size charge corrections, 25 runs: 2 to 3 s each on 4 vCPUs (AMD EPYC), summing to 53 s.", "Its runs, timed or not, include those on the perfect crystal, and the semilocal search for the defect's structures."]}}